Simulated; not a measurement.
{"material": "amorphous SiO₂/largely crystalline HfO₂ with an oxide layer of W, at 10.9×10¹⁴ cations/cm²", "family": "thinner and thicker dipole layers between amorphous silica and largely crystalline hafnia", "design": {"dopant": "W", "codopant": null, "share": 50, "cations": 12}, "added_cations_1e14_per_cm2": {"W": 10.88}, "method": "Learned potentials made this structure. NEP89 quenched the two films, and PET-MAD relaxed them, and then, with every mass set to 25 u, melted the middle of the stack at 5000 K, held it at 3200 K for 4.5 ps, cooled it to 1400 K in 9 ps and then to 100 K, and relaxed it. r²SCAN at 500 eV (PAW, Γ point, dipole correction) then relaxed it for up to 12 steps, towards 0.12 eV/Å. Atoms tagged 0 stayed where the potentials put them, and those tagged 2 moved as one body. The undoped stacks' and crystalline oxides' values were calculated beforehand in the DFT code, with the same PAW files. A threshold shift is the vacuum step of a blank, which is the same stack with a layer of HfO₂, less this stack's. Each film's order is measured by the strongest Bragg peak of its outermost 12 cations, which is 1 in a perfect crystal. With only that many atoms, even a glass has a sizeable peak by chance. They are mostly atoms that are held during the melt, so either film can be less ordered nearer the layer. A cell counts only if a chain of bonds to oxygen joins the silica to the hafnia. By our own rule, a bond is within 1.25 times the sum of two covalent radii, or 3.1 Å for Ag, Cd, Hg, Tl, Pb, Bi and Po. This test wasn't applied to the blank's cells, or to those of the check against measurements. The blank's layer has as many cations as this one. What HSE06 adds to the blank is taken from a blank with eight.", "check_against_measurements": "At this dose the method failed its check. With La, Al and Y, mean shifts from the blank were 0.37 V off, where predicting no shift gives 0.29, though the three came out in the measured order. From the stack with no layer, which wasn't the check's zero, they were 0.20 V off. The measured values were interpolated or scaled from other doses, and the other elements and quantities are unchecked at this one. No measured shift was compared for W.", "limits": "There is no silicon channel, gate metal or fixed charge, and the layer was put at the interface by hand. The potentials have no explicit long-range electrostatics. PET-MAD's energies favour large dipoles more than r²SCAN's do, so it probably exaggerates differences between layers. The slab's free faces can set its gap. The melt's height is fixed by an assumed volume for each oxide, which the added thickness mostly repeats.", "zero_of_the_shifts": "The blank only adds HfO₂ to HfO₂, which should shift nothing, yet its vacuum step lies 0.41 ± 0.05 V from that of the stack with no layer, for an unknown cause. So the zero of these shifts is unsure by about that much, and those from the blank were mostly more negative than the measured ones. This layer's mean shift is negative from the blank and positive from the stack with no layer, so the calculation doesn't show which way it moves a threshold.", "threshold_shift_of_all_cells_V": {"mean": -0.392, "standard_error": 0.086, "cells": 108, "mean_from_the_stack_with_no_layer": 0.01}, "left_out_of_the_mean_because": "the gap was under 0.2 eV", "r2SCAN": {"vacuum_step_hafnia_less_silica_eV": -2.985, "slab_gap_eV": 0.025, "highest_filled_state_shares": {"Si": 0.05, "O": 0.95, "Hf": 0.0, "W": 0.0}, "lowest_empty_state_shares": {"Si": 0.0, "O": 0.36, "Hf": 0.04, "W": 0.59}, "threshold_shift_V": 1.361, "largest_force_left_eV_per_angstrom": 0.087, "dopants": {"W": {"effective_coordination_number": 4.29, "oxygen_bond_angstrom": 1.824, "share_of_its_oxygens_on_Si": 0.08, "share_of_its_oxygens_on_Hf": 0.57}}, "strongest_Bragg_peak_of_the_outermost": {"Hf": 1.0, "Si": 0.44}, "fewest_bonds_to_cut_to_part_the_films": 5, "Si_O_Si_bridges": 45, "oxygens_on_one_Si": 6, "O_O_bonds": 0}, "structure_from_the_learned_potentials": {"cell_angstrom": [10.5, 10.5, 33.0], "elements": "Si Si O O O O Si Si O Si Si Si O O Si O O O O O Si Si Si O Si Si O O Si Si O Si O O O O O Si Si O O O O O O O O O O O Si O Si O O O Si O O O Si O O O O O O O O Si Si O O O O O Hf Hf Hf O O O Hf O O O O O Hf O Hf O Hf O O O O Hf O O Hf O Hf Hf Hf O O Hf Hf O Hf O O O O O Hf O O O O O Hf Hf Hf O Hf O Hf O O O O O O Hf O O O O O Hf O Hf O W O O O O W O O W O O W O O O O O O W W O W O O O O W W W O O O O O O O O W O O O O O W O O O", "tags": "111011101000100000101010100111110001000011100110010010100101111001100101112111111212122221212121122212221112112222121112212121122211112222221121111111111111111111111111111111111111111111111111", "positions_angstrom": [[0.3, 1.091, 10.916], [8.073, 1.128, 9.277], [1.708, 5.97, 9.881], [2.651, 1.291, 7.308], [1.96, 9.625, 13.963], [8.478, 9.166, 12.106], [2.568, 8.723, 12.728], [8.625, 1.405, 6.199], [7.675, 7.854, 10.118], [2.862, 2.906, 7.239], [1.826, 6.92, 8.592], [10.411, 3.842, 6.149], [1.51, 7.587, 12.212], [6.499, 3.457, 7.472], [7.624, 4.631, 7.516], [4.256, 3.054, 6.317], [7.015, 5.874, 6.692], [8.949, 10.359, 5.776], [3.838, 7.996, 13.447], [7.37, 8.236, 5.651], [9.135, 10.302, 12.982], [3.783, 0.12, 7.346], [4.163, 3.165, 9.942], [3.461, 9.398, 6.315], [7.511, 7.946, 11.713], [7.291, 8.768, 8.857], [8.755, 1.414, 7.842], [5.577, 5.88, 13.139], [7.12, 5.354, 12.924], [7.009, 3.985, 10.16], [9.683, 6.796, 19.608], [2.093, 6.261, 11.43], [2.096, 7.242, 5.446], [6.136, 8.044, 7.967], [7.091, 1.838, 5.713], [1.466, 5.015, 12.233], [9.135, 4.276, 7.062], [0.604, 6.722, 5.933], [6.324, 7.329, 6.503], [3.176, 3.6, 8.697], [2.236, 3.023, 13.615], [0.035, 0.325, 12.356], [7.399, 2.431, 9.921], [7.843, 4.937, 9.08], [9.776, 2.42, 5.567], [7.01, 9.126, 14.438], [1.67, 8.432, 9.274], [1.421, 3.504, 6.732], [3.222, 7.095, 7.768], [7.399, 4.356, 11.694], [3.409, 7.758, 6.29], [8.639, 8.682, 7.898], [4.78, 7.108, 12.461], [4.869, 7.239, 5.782], [3.026, 9.505, 11.387], [10.0, 7.893, 5.668], [8.78, 8.806, 6.249], [1.454, 0.448, 9.997], [7.026, 10.352, 9.105], [5.418, 4.225, 10.011], [1.914, 3.46, 12.087], [3.718, 6.465, 11.409], [3.269, 3.433, 11.267], [5.224, 0.85, 7.121], [3.758, 9.966, 8.807], [0.737, 2.589, 11.361], [4.67, 1.679, 9.833], [0.204, 5.249, 5.312], [0.657, 6.54, 7.55], [2.513, 9.712, 9.837], [5.748, 2.313, 6.6], [9.36, 0.864, 10.236], [8.158, 0.667, 22.086], [3.836, 2.643, 23.239], [7.877, 2.397, 27.682], [3.105, 8.902, 17.046], [4.899, 0.966, 19.933], [5.277, 4.062, 23.573], [4.97, 0.74, 23.585], [2.796, 9.152, 20.767], [8.984, 9.118, 18.023], [2.627, 5.902, 27.676], [10.009, 7.727, 23.578], [10.319, 2.4, 27.625], [0.694, 7.908, 21.911], [7.879, 5.896, 27.677], [2.62, 9.401, 27.68], [10.272, 7.652, 25.668], [9.023, 7.649, 27.255], [8.874, 9.5, 23.676], [6.436, 9.397, 26.155], [0.976, 2.349, 23.999], [9.024, 0.646, 27.257], [1.18, 9.042, 18.982], [7.55, 4.143, 25.866], [6.172, 9.633, 24.0], [2.752, 6.434, 21.098], [3.771, 0.648, 27.255], [5.023, 0.647, 25.67], [7.552, 0.644, 25.869], [2.208, 2.173, 22.209], [5.023, 7.646, 25.668], [3.771, 7.65, 27.252], [3.773, 4.149, 27.257], [9.912, 0.712, 23.548], [0.863, 9.338, 24.011], [1.318, 4.041, 21.968], [1.187, 5.902, 26.149], [7.193, 9.277, 22.333], [10.181, 6.826, 16.749], [6.437, 5.896, 26.154], [7.551, 7.648, 25.867], [5.023, 4.147, 25.672], [10.274, 0.648, 25.669], [5.098, 5.158, 21.765], [10.32, 5.901, 27.622], [7.191, 5.899, 21.959], [3.055, 0.247, 23.067], [6.681, 1.986, 15.549], [2.301, 7.652, 25.861], [2.302, 0.651, 25.864], [3.172, 8.159, 23.15], [6.436, 2.394, 26.155], [2.346, 2.987, 15.523], [1.184, 9.401, 26.15], [9.146, 2.61, 23.034], [3.038, 8.114, 18.882], [10.315, 9.401, 27.624], [1.188, 2.4, 26.152], [2.626, 2.401, 27.681], [1.592, 4.881, 16.195], [7.139, 5.95, 19.878], [0.624, 6.0, 24.028], [9.518, 5.338, 22.005], [5.062, 9.397, 27.622], [9.024, 4.145, 27.252], [5.068, 2.397, 27.629], [5.069, 5.901, 27.628], [7.872, 9.397, 27.688], [2.302, 4.15, 25.866], [3.711, 5.597, 23.778], [10.453, 4.159, 23.494], [10.274, 4.146, 25.667], [0.658, 5.804, 20.798], [7.27, 8.684, 20.21], [5.885, 5.52, 18.429], [5.149, 0.334, 13.384], [9.721, 9.78, 14.464], [0.83, 0.489, 22.082], [0.802, 1.293, 19.471], [0.773, 10.492, 15.101], [1.303, 2.611, 17.348], [9.672, 4.185, 17.468], [4.028, 0.036, 17.027], [1.706, 6.517, 18.633], [3.352, 1.816, 20.659], [10.388, 10.247, 18.881], [6.616, 5.586, 23.916], [6.777, 1.814, 20.116], [7.223, 7.123, 17.73], [0.6, 10.118, 16.797], [7.377, 4.633, 14.376], [8.248, 7.497, 22.525], [7.995, 2.363, 21.329], [5.95, 3.565, 15.087], [2.845, 0.883, 15.891], [0.558, 5.571, 17.483], [7.068, 3.771, 21.979], [6.23, 2.299, 24.024], [9.601, 9.907, 20.369], [0.671, 4.39, 19.355], [8.238, 7.78, 19.005], [4.03, 6.62, 22.374], [10.421, 2.736, 18.435], [8.006, 6.671, 12.577], [9.338, 1.369, 17.959], [5.375, 3.182, 13.536], [6.156, 4.92, 16.762], [4.425, 1.532, 17.986], [4.526, 6.716, 18.604], [5.903, 8.114, 11.873], [5.646, 7.548, 22.088], [6.516, 0.268, 14.389], [5.328, 4.082, 19.169], [0.522, 1.711, 14.989], [5.542, 0.104, 21.714], [9.269, 2.87, 20.226], [5.493, 10.281, 16.122], [2.0, 9.351, 22.342], [4.208, 3.523, 15.824], [8.001, 0.906, 13.366], [4.435, 9.761, 18.891]]}, "structure_after_r2SCAN": {"cell_angstrom": [10.5, 10.5, 33.0], "elements": "Si Si O O O O Si Si O Si Si Si O O Si O O O O O Si Si Si O Si Si O O Si Si O Si O O O O O Si Si O O O O O O O O O O O Si O Si O O O Si O O O Si O O O O O O O O Si Si O O O O O Hf Hf Hf O O O Hf O O O O O Hf O Hf O Hf O O O O Hf O O Hf O Hf Hf Hf O O Hf Hf O Hf O O O O O Hf O O O O O Hf Hf Hf O Hf O Hf O O O O O O Hf O O O O O Hf O Hf O W O O O O W O O W O O W O O O O O O W W O W O O O O W W W O O O O O O O O W O O O O O W O O O", "tags": "111011101000100000101010100111110001000011100110010010100101111001100101112111111212122221212121122212221112112222121112212121122211112222221121111111111111111111111111111111111111111111111111", "positions_angstrom": [[0.295, 1.016, 10.932], [8.081, 1.11, 9.268], [1.713, 5.932, 9.854], [2.651, 1.291, 7.308], [2.004, 9.498, 13.921], [8.488, 9.01, 12.106], [2.621, 8.595, 12.687], [8.625, 1.405, 6.199], [7.661, 7.807, 10.095], [2.862, 2.906, 7.239], [1.826, 6.92, 8.592], [10.411, 3.842, 6.149], [1.529, 7.493, 12.192], [6.499, 3.457, 7.472], [7.624, 4.631, 7.516], [4.256, 3.054, 6.317], [7.015, 5.874, 6.692], [8.949, 10.359, 5.776], [3.851, 7.843, 13.447], [7.37, 8.236, 5.651], [9.132, 10.162, 12.957], [3.783, 0.12, 7.346], [4.178, 3.14, 9.92], [3.461, 9.398, 6.315], [7.512, 7.804, 11.688], [7.291, 8.768, 8.857], [8.755, 1.414, 7.842], [5.559, 5.708, 13.161], [7.111, 5.221, 12.935], [7.011, 3.958, 10.138], [9.737, 6.124, 19.499], [2.085, 6.16, 11.405], [2.096, 7.242, 5.446], [6.136, 8.044, 7.967], [7.091, 1.838, 5.713], [1.448, 4.924, 12.215], [9.135, 4.276, 7.062], [0.604, 6.722, 5.933], [6.324, 7.329, 6.503], [3.176, 3.6, 8.697], [2.258, 2.95, 13.623], [0.026, 0.209, 12.359], [7.414, 2.414, 9.905], [7.843, 4.937, 9.08], [9.776, 2.42, 5.567], [7.072, 8.912, 14.454], [1.665, 8.412, 9.291], [1.421, 3.504, 6.732], [3.222, 7.095, 7.768], [7.401, 4.246, 11.701], [3.409, 7.758, 6.29], [8.639, 8.682, 7.898], [4.78, 6.941, 12.462], [4.869, 7.239, 5.782], [3.083, 9.402, 11.374], [10.0, 7.893, 5.668], [8.78, 8.806, 6.249], [1.477, 0.395, 10.048], [7.026, 10.352, 9.105], [5.421, 4.218, 10.03], [1.925, 3.378, 12.084], [3.715, 6.324, 11.41], [3.274, 3.348, 11.263], [5.224, 0.85, 7.121], [3.758, 9.966, 8.807], [0.726, 2.499, 11.418], [4.728, 1.682, 9.761], [0.204, 5.249, 5.312], [0.657, 6.54, 7.55], [2.538, 9.673, 9.839], [5.748, 2.313, 6.6], [9.357, 0.815, 10.245], [8.177, 0.042, 22.132], [3.832, 1.998, 23.316], [7.868, 1.733, 27.732], [3.162, 8.562, 16.954], [4.933, 0.428, 19.964], [5.273, 3.412, 23.622], [4.967, 0.1, 23.626], [2.811, 8.463, 20.781], [9.043, 8.667, 18.043], [2.618, 5.237, 27.726], [10.009, 7.073, 23.618], [10.31, 1.735, 27.675], [0.664, 7.249, 21.93], [7.87, 5.231, 27.727], [2.611, 8.736, 27.73], [10.263, 6.988, 25.718], [9.014, 6.984, 27.305], [8.881, 8.857, 23.723], [6.428, 8.732, 26.205], [0.975, 1.687, 24.061], [9.015, -0.018, 27.307], [1.266, 8.707, 18.895], [7.541, 3.479, 25.916], [6.167, 8.99, 24.05], [2.727, 5.687, 21.25], [3.762, -0.016, 27.305], [5.014, -0.018, 25.72], [7.543, -0.02, 25.919], [2.209, 1.531, 22.256], [5.014, 6.982, 25.718], [3.762, 6.985, 27.302], [3.764, 3.484, 27.307], [9.918, 0.063, 23.584], [0.864, 8.688, 24.04], [1.315, 3.388, 22.046], [1.178, 5.237, 26.199], [7.196, 8.652, 22.389], [10.118, 6.462, 16.786], [6.428, 5.231, 26.204], [7.542, 6.984, 25.917], [5.014, 3.483, 25.722], [10.265, -0.016, 25.719], [5.105, 4.52, 21.856], [10.311, 5.236, 27.672], [7.163, 5.282, 22.022], [3.056, -0.395, 23.101], [6.709, 1.732, 15.579], [2.292, 6.988, 25.911], [2.293, -0.013, 25.914], [3.156, 7.511, 23.213], [6.427, 1.73, 26.205], [2.379, 2.771, 15.508], [1.175, 8.737, 26.2], [9.151, 1.975, 23.106], [3.092, 7.698, 18.762], [10.306, 8.737, 27.675], [1.178, 1.736, 26.202], [2.617, 1.736, 27.731], [1.531, 4.544, 16.296], [7.124, 5.294, 19.934], [0.634, 5.347, 24.09], [9.536, 4.737, 22.094], [5.053, 8.732, 27.673], [9.015, 3.481, 27.303], [5.059, 1.732, 27.679], [5.06, 5.236, 27.678], [7.863, 8.733, 27.738], [2.293, 3.486, 25.916], [3.75, 4.969, 23.898], [10.461, 3.507, 23.548], [10.264, 3.482, 25.717], [0.679, 5.208, 20.916], [7.448, 8.058, 20.282], [5.837, 4.966, 18.57], [5.15, 0.032, 13.408], [9.716, 9.602, 14.434], [0.832, -0.144, 22.11], [0.906, 0.893, 19.505], [0.779, 10.278, 15.049], [1.359, 2.226, 17.34], [9.694, 3.788, 17.624], [4.037, -0.285, 16.994], [1.727, 6.126, 18.657], [3.386, 1.212, 20.739], [10.43, 9.866, 18.854], [6.631, 4.931, 23.99], [6.812, 1.253, 20.153], [7.208, 6.665, 17.802], [0.658, 9.839, 16.738], [7.345, 4.481, 14.397], [8.237, 6.862, 22.603], [8.028, 1.759, 21.386], [5.992, 3.304, 15.053], [2.939, 0.655, 15.87], [0.483, 5.233, 17.58], [7.085, 3.152, 22.049], [6.233, 1.646, 24.081], [9.683, 9.504, 20.348], [0.817, 3.866, 19.445], [8.346, 7.266, 18.959], [4.018, 5.988, 22.472], [10.555, 2.316, 18.499], [7.994, 6.54, 12.587], [9.418, 0.961, 18.008], [5.472, 2.849, 13.507], [6.317, 4.344, 16.969], [4.44, 1.123, 18.071], [4.544, 6.268, 18.6], [5.906, 7.939, 11.88], [5.659, 6.917, 22.124], [6.529, 0.036, 14.394], [5.062, 3.609, 19.257], [0.593, 1.51, 14.968], [5.568, -0.489, 21.756], [9.3, 2.331, 20.322], [5.53, 9.993, 16.127], [2.008, 8.713, 22.352], [4.247, 3.367, 15.759], [7.984, 0.735, 13.363], [4.463, 9.305, 18.876]]}, "notes_on_the_results": {"note": "This is one small cell. Its step scatters from cell to cell by 0.6 to 1.2 V, depending on the layer, so only the mean of many is a prediction. A state's shares are as the DFT code divides it among the atoms, and another division would give other shares. In 25 of the 108 cells in the mean, cutting 3 bonds or fewer would part the two films. The other 83 have a mean shift of −0.36 ± 0.10 V."}, "run_times": ["melt and quench of 2 cells with the learned potential PET-MAD, 64 runs (192 atoms): 2,823 to 6,207 s each on 4 vCPUs (AMD EPYC, Intel Xeon).", "r²SCAN relaxation, 128 runs (192 atoms): 179 to 1,510 s each on 16 vCPUs (AMD EPYC, Intel Xeon).", "HSE06 single point, 4 runs (192 atoms): 663 to 1,367 s each on 16 vCPUs (AMD EPYC, Intel Xeon)."]}